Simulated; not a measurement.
{"formula": "CdZnNi2F8", "space_group": "Cmmm", "property": "relaxed structure and formation energy", "method": {"name": "r²SCAN+U (U = 2.4 eV on Ni)", "program": "dft", "known_error": "On oxides and halides with a U in our tests, it missed measured formation enthalpies by 0.03 eV per atom and volumes by 1% on average. Its competing phases and elements may have used any of our builds. Put on one zero, their energies agreed within 0.13 meV per atom in nine of ten, but about one magnetic run in fifty ended in another state."}, "notes": ["A learned potential took the relaxation's first steps, and DFT finished it. No distortion of lower symmetry was looked for, except any that an order of spins or orbitals brings, so the crystal may be unstable against one.", "The hull is built from a list of measured and predicted phases of these elements, in the same method. Most of those were relaxed by a learned potential and then loosely by DFT, which in a few left the potential's cell as it was.", "The energies of the metals with a U, and of O₂, F₂ and Cl₂, each have a shift that is fitted to measured formation enthalpies.", "In our tests on fluorides of Cr and Co, the method favoured the metal's higher valence by about 0.2 eV per metal atom, which bears on the energy above the hull.", "A label such as F1 counts that element's sites, in the structure's order.", "The formation energy is relative to hcp Cd, hcp Zn, Ni's fitted energy and F₂'s fitted energy.", "Our list of phases has no other structure of this formula, so none was compared.", "Its gap is called direct or indirect in the zone of the magnetic cell, which is twice as large as the crystal's primitive cell and folds its bands.", "In our tests on five chlorides and bromides, the gap in r²SCAN with a U was up to 1.5 eV too narrow. We have tested no fluoride, whose gap may be several eV too narrow.", "r²SCAN+U can choose the wrong magnetic order, or give one to a crystal that really has none."], "structure": {"cell": {"a": 6.742, "b": 6.82, "c": 6.378}, "sites": [["Cd", "2a", 0, 0, 0], ["Zn", "2d", 0, 0, 0.5], ["Ni", "4l", 0, 0.5, 0.2581], ["F", "4i", 0, 0.3211, 0], ["F", "4j", 0, 0.3049, 0.5], ["F", "8o", 0.2052, 0, 0.2702]], "relaxed_in": "r²SCAN+U (U = 2.4 eV on Ni)", "before_relaxation": {"source": "a calculated one from the Alexandria database", "space_group": "Cmmm", "cell": {"a": 6.834, "b": 6.917, "c": 6.468}, "sites": [["Cd", "2a", 0, 0, 0], ["Zn", "2d", 0, 0, 0.5], ["Ni", "4l", 0, 0.5, 0.2577], ["F", "4i", 0, 0.3219, 0], ["F", "4j", 0, 0.3065, 0.5], ["F", "8o", 0.2058, 0, 0.2696]]}}, "values": {"formation_energy_eV_per_atom": -2.403, "energy_above_hull_meV_per_atom": 30, "band_gap_eV": 4.18, "gap_is_direct": true, "least_direct_gap_eV": 4.18, "density_g_per_cm3": 5.06, "volume_Å3_per_atom": 12.22, "magnetic_order": "antiferromagnetic", "kind_of_order_is_decided_in_this_method": true, "net_moment_μB_per_formula_unit": 0.0, "dimensions_of_bonding": 3, "is_polar": false, "nearest_neighbours_Å": {"Ni–F": 1.99, "Zn–F": 2.02, "Cd–F": 2.19}, "neighbours": {"Cd": "6 F (2 at 2.19 and 4 at 2.21 Å) [CdF₆ octahedron, angles 78 to 102°]", "Zn": "6 F (4 at 2.02 and 2 at 2.08 Å) [ZnF₆ octahedron, angles 87 to 93°]", "Ni": "6 F (2 at 1.99, 2 at 2.04 and 2 at 2.05 Å) [NiF₆ octahedron, angles 73 to 103°]", "F1": "2 Ni at 2.05 Å and 1 Cd at 2.19 Å", "F2": "2 Ni at 2.04 Å and 1 Zn at 2.08 Å", "F3": "1 Ni at 1.99 Å, 1 Zn at 2.02 Å and 1 Cd at 2.21 Å"}, "shortest_distances_of_other_pairs_Å": {"Ni–Ni": 3.09, "Cd–Zn": 3.19, "Zn–Ni": 3.71, "Cd–Ni": 3.75}, "lowest_mixture_of_other_formulas": [{"formula": "NiF2", "space_group": "P4_2/mnm", "share_of_atoms": 0.5, "formation_energy_eV_per_atom": -2.309, "structure_is_from": "the Materials Project"}, {"formula": "CdF2", "space_group": "Fm-3m", "share_of_atoms": 0.25, "formation_energy_eV_per_atom": -2.509, "structure_is_from": "the Materials Project"}, {"formula": "ZnF2", "space_group": "P4_2/mnm", "share_of_atoms": 0.25, "formation_energy_eV_per_atom": -2.605, "structure_is_from": "the Materials Project"}], "energy_above_that_mixture_meV_per_atom": 30}, "notes_on_the_results": {"notes": ["Through its 6 F, Cd shares edges with 2 Zn, and corners with 8 Ni. Through its 6 F, Zn shares edges with 2 Cd, and corners with 8 Ni. Through its 6 F, Ni shares edges with 2 Ni, and corners with 4 Cd and 4 Zn.", "Occupations of the d shells' natural orbitals, out of 1 for each spin, with U = 2.4 eV on Ni: Ni, majority 1.00 × 5 and minority 1.00 × 3, 0.10, 0.09."]}, "run_times": {"relaxation_and_ground_state": ["The learned potential PET-OMat, first guess at the structure, which DFT may not use (12 atoms): 9 s on 4 vCPUs (AMD EPYC).", "r²SCAN+U single point, 16 runs: from 4 s (12 atoms, 72 k-points, light settings) to 16 s (12 atoms, 256 k-points, spin-polarised) on 4 vCPUs, summing to 2.5 min.", "r²SCAN+U single point, 2 runs (24 atoms, 128 k-points, spin-polarised): 19 to 21 s each on 16 vCPUs (Intel Xeon).", "r²SCAN+U relaxation (12 atoms, 72 k-points, spin-polarised, 6 steps): 10 s on 16 vCPUs (Intel Xeon).", "r²SCAN+U single point with band energies, 2 runs (24 atoms, 128 k-points, spin-polarised): 24 s (bands at 5 k-points) and 51 s (bands at 83 k-points) on 16 vCPUs.", "Together these used 44 vCPU-minutes."]}}